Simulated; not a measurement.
{"series": "water at one passivated site (at H114, a dangling bond on Si, backed by two Ge and one O) in a stack of HfO₂/SiO₂ on Si₀.₇₅Ge₀.₂₅(001), by the passivant", "what_changes": "the passivant", "about": "These values are gathered from the members' own records, and the series may have further members that aren't given here. A pair of members is compared in the methods that have both. The methods disagree on it if two put it in opposite orders, each by more than any stated margin, and it's otherwise too close to tell if one is within that margin. Signs are counted likewise. A percentage is null where the mean size is within the margin. Agreement between methods doesn't show that they're right.", "quantities": [{"quantity": "the barrier from the start, in eV", "methods_and_checks": [{"for": ["F"], "about": "Plane-wave PAW DFT, with waves that fade out about a cutoff of 510 eV and end at 561, the one k-point (¼, ¼, ¼) and 0.01 eV of Gaussian smearing. A learned potential proposed each route, and r²SCAN and HSE06 each relaxed its ends and its elastic band, unless a member's note says otherwise. The other hybrids are single points on HSE06's path, and the other functionals on r²SCAN's. Each member has its own lowest route, so the partner atoms can differ, as well as what the series changes. A route has a start and an end. Each is this route's own local minimum, with the reactants or the products side by side, and their lowest form can lie well under it. A site alone was relaxed once from the clean stack's structure, with no search for lower forms. Against 10 measured activation energies of H₂'s reaction with dangling bonds and of the H's loss, with zero-point terms, HSE06 was 0.35 eV off on average (16% of their size). That missed our marks, but beat predicting no change between like cases. The others' mean misses were: HISS 0.36 eV (17%), r²SCAN 0.39 eV (18%). At the Si and Ge of a channel, its barriers counted from H₂ in the gas were on average 0.33 eV too low (21%), and its energies to free an H atom 0.48 eV too high (18%). Some of the measured barriers count from H₂ dissolved in the oxide, which could move that first error by 0.1 eV (6%) either way. Those are all in Si, SiGe, SiC or SiO₂, and no other material's, passivant's or step's energy was checked."}, {"for": ["H"], "about": "Plane-wave PAW DFT, with waves that fade out about a cutoff of 510 eV and end at 561, the one k-point (¼, ¼, ¼) and 0.01 eV of Gaussian smearing. A learned potential proposed each route, and r²SCAN and HSE06 each relaxed its ends and its elastic band, unless a member's note says otherwise. The other hybrids are single points on HSE06's path, and the other functionals on r²SCAN's. Each member has its own lowest route, so the partner atoms can differ, as well as what the series changes. A route has a start and an end. Each is this route's own local minimum, with the reactants or the products side by side, and their lowest form can lie well under it. Against 10 measured activation energies of H₂'s reaction with dangling bonds and of the H's loss, with zero-point terms, HSE06 was 0.35 eV off on average (16% of their size). That missed our marks, but beat predicting no change between like cases. The others' mean misses were: HISS 0.36 eV (17%), r²SCAN 0.39 eV (18%). At the Si and Ge of a channel, its barriers counted from H₂ in the gas were on average 0.33 eV too low (21%), and its energies to free an H atom 0.48 eV too high (18%). Some of the measured barriers count from H₂ dissolved in the oxide, which could move that first error by 0.1 eV (6%) either way. Those are all in Si, SiGe, SiC or SiO₂, and no other material's, passivant's or step's energy was checked."}], "members": [{"member": "F", "note": "In HSE06 the molecule starts bonded to Hf266, 1.31 eV under the separated parts, so the barrier from the start includes freeing it from there.", "HSE06": 2.49, "HISS": 2.63, "r²SCAN": 2.5, "r²SCAN+rVV10": 2.51, "RPBE": 2.4}, {"member": "H", "note": "In HSE06 the molecule starts bonded to Hf266, 1.16 eV under the separated parts, so the barrier from the start includes freeing it from there. In HSE06 the path passes a well of at least 0.22 eV, so it is more than one step, and only one of its tops was climbed. In r²SCAN another route's end, with the products placed otherwise, lies 0.59 eV under this one's, so the barrier from there is that much higher.", "HSE06": 2.43, "HISS": 2.62, "r²SCAN": 2.42, "r²SCAN+rVV10": 2.44, "RPBE": 2.28}], "agreement": {"margin": 0.05, "all methods": {"on_each_member's_sign": {"agree": 2, "disagree": 0}, "on_each_pair's_order": {"agree": 0, "disagree": 0, "too_close_to_tell": 1}}, "HISS against HSE06": {"on_each_member's_sign": {"agree": 2, "disagree": 0}, "on_each_pair's_order": {"agree": 0, "disagree": 0, "too_close_to_tell": 1}, "mean_difference": 0.165, "mean_absolute_difference_as_percent_of_the_mean_size": 6.7, "mean_absolute_difference_in_changes_between_members_as_percent_of_their_mean_size": 83.3}, "r²SCAN against HSE06": {"on_each_member's_sign": {"agree": 2, "disagree": 0}, "on_each_pair's_order": {"agree": 1, "disagree": 0}, "mean_difference": 0.0, "mean_absolute_difference_as_percent_of_the_mean_size": 0.4, "mean_absolute_difference_in_changes_between_members_as_percent_of_their_mean_size": 33.3}, "r²SCAN+rVV10 against HSE06": {"on_each_member's_sign": {"agree": 2, "disagree": 0}, "on_each_pair's_order": {"agree": 1, "disagree": 0}, "mean_difference": 0.015, "mean_absolute_difference_as_percent_of_the_mean_size": 0.6, "mean_absolute_difference_in_changes_between_members_as_percent_of_their_mean_size": 16.7}, "RPBE against HSE06": {"on_each_member's_sign": {"agree": 2, "disagree": 0}, "on_each_pair's_order": {"agree": 1, "disagree": 0}, "mean_difference": -0.12, "mean_absolute_difference_as_percent_of_the_mean_size": 4.9, "mean_absolute_difference_in_changes_between_members_as_percent_of_their_mean_size": 100.0}}}, {"quantity": "the reverse barrier, in eV", "methods_and_checks": [{"for": ["F"], "about": "Plane-wave PAW DFT, with waves that fade out about a cutoff of 510 eV and end at 561, the one k-point (¼, ¼, ¼) and 0.01 eV of Gaussian smearing. A learned potential proposed each route, and r²SCAN and HSE06 each relaxed its ends and its elastic band, unless a member's note says otherwise. The other hybrids are single points on HSE06's path, and the other functionals on r²SCAN's. Each member has its own lowest route, so the partner atoms can differ, as well as what the series changes. A route has a start and an end. Each is this route's own local minimum, with the reactants or the products side by side, and their lowest form can lie well under it. A site alone was relaxed once from the clean stack's structure, with no search for lower forms. Against 10 measured activation energies of H₂'s reaction with dangling bonds and of the H's loss, with zero-point terms, HSE06 was 0.35 eV off on average (16% of their size). That missed our marks, but beat predicting no change between like cases. The others' mean misses were: HISS 0.36 eV (17%), r²SCAN 0.39 eV (18%). At the Si and Ge of a channel, its barriers counted from H₂ in the gas were on average 0.33 eV too low (21%), and its energies to free an H atom 0.48 eV too high (18%). Some of the measured barriers count from H₂ dissolved in the oxide, which could move that first error by 0.1 eV (6%) either way. Those are all in Si, SiGe, SiC or SiO₂, and no other material's, passivant's or step's energy was checked."}, {"for": ["H"], "about": "Plane-wave PAW DFT, with waves that fade out about a cutoff of 510 eV and end at 561, the one k-point (¼, ¼, ¼) and 0.01 eV of Gaussian smearing. A learned potential proposed each route, and r²SCAN and HSE06 each relaxed its ends and its elastic band, unless a member's note says otherwise. The other hybrids are single points on HSE06's path, and the other functionals on r²SCAN's. Each member has its own lowest route, so the partner atoms can differ, as well as what the series changes. A route has a start and an end. Each is this route's own local minimum, with the reactants or the products side by side, and their lowest form can lie well under it. Against 10 measured activation energies of H₂'s reaction with dangling bonds and of the H's loss, with zero-point terms, HSE06 was 0.35 eV off on average (16% of their size). That missed our marks, but beat predicting no change between like cases. The others' mean misses were: HISS 0.36 eV (17%), r²SCAN 0.39 eV (18%). At the Si and Ge of a channel, its barriers counted from H₂ in the gas were on average 0.33 eV too low (21%), and its energies to free an H atom 0.48 eV too high (18%). Some of the measured barriers count from H₂ dissolved in the oxide, which could move that first error by 0.1 eV (6%) either way. Those are all in Si, SiGe, SiC or SiO₂, and no other material's, passivant's or step's energy was checked."}], "members": [{"member": "F", "note": "In HSE06 the molecule starts bonded to Hf266, 1.31 eV under the separated parts, so the barrier from the start includes freeing it from there.", "HSE06": 0.42, "HISS": 0.42, "r²SCAN": 0.41, "r²SCAN+rVV10": 0.41, "RPBE": 0.43}, {"member": "H", "note": "In HSE06 the molecule starts bonded to Hf266, 1.16 eV under the separated parts, so the barrier from the start includes freeing it from there. In HSE06 the path passes a well of at least 0.22 eV, so it is more than one step, and only one of its tops was climbed. In r²SCAN another route's end, with the products placed otherwise, lies 0.59 eV under this one's, so the barrier from there is that much higher.", "HSE06": 1.44, "HISS": 1.58, "r²SCAN": 1.44, "r²SCAN+rVV10": 1.44, "RPBE": 1.37}], "agreement": {"margin": 0.05, "all methods": {"on_each_member's_sign": {"agree": 2, "disagree": 0}, "on_each_pair's_order": {"agree": 1, "disagree": 0}}, "HISS against HSE06": {"on_each_member's_sign": {"agree": 2, "disagree": 0}, "on_each_pair's_order": {"agree": 1, "disagree": 0}, "mean_difference": 0.07, "mean_absolute_difference_as_percent_of_the_mean_size": 7.5, "mean_absolute_difference_in_changes_between_members_as_percent_of_their_mean_size": 13.7}, "r²SCAN against HSE06": {"on_each_member's_sign": {"agree": 2, "disagree": 0}, "on_each_pair's_order": {"agree": 1, "disagree": 0}, "mean_difference": -0.005, "mean_absolute_difference_as_percent_of_the_mean_size": 0.5, "mean_absolute_difference_in_changes_between_members_as_percent_of_their_mean_size": 1.0}, "r²SCAN+rVV10 against HSE06": {"on_each_member's_sign": {"agree": 2, "disagree": 0}, "on_each_pair's_order": {"agree": 1, "disagree": 0}, "mean_difference": -0.005, "mean_absolute_difference_as_percent_of_the_mean_size": 0.5, "mean_absolute_difference_in_changes_between_members_as_percent_of_their_mean_size": 1.0}, "RPBE against HSE06": {"on_each_member's_sign": {"agree": 2, "disagree": 0}, "on_each_pair's_order": {"agree": 1, "disagree": 0}, "mean_difference": -0.03, "mean_absolute_difference_as_percent_of_the_mean_size": 4.3, "mean_absolute_difference_in_changes_between_members_as_percent_of_their_mean_size": 7.8}}}, {"quantity": "the reaction energy, in eV", "methods_and_checks": [{"for": ["F"], "about": "Plane-wave PAW DFT, with waves that fade out about a cutoff of 510 eV and end at 561, the one k-point (¼, ¼, ¼) and 0.01 eV of Gaussian smearing. A learned potential proposed each route, and r²SCAN and HSE06 each relaxed its ends and its elastic band, unless a member's note says otherwise. The other hybrids are single points on HSE06's path, and the other functionals on r²SCAN's. Each member has its own lowest route, so the partner atoms can differ, as well as what the series changes. A route has a start and an end. Each is this route's own local minimum, with the reactants or the products side by side, and their lowest form can lie well under it. A site alone was relaxed once from the clean stack's structure, with no search for lower forms. Against 10 measured activation energies of H₂'s reaction with dangling bonds and of the H's loss, with zero-point terms, HSE06 was 0.35 eV off on average (16% of their size). That missed our marks, but beat predicting no change between like cases. The others' mean misses were: HISS 0.36 eV (17%), r²SCAN 0.39 eV (18%). At the Si and Ge of a channel, its barriers counted from H₂ in the gas were on average 0.33 eV too low (21%), and its energies to free an H atom 0.48 eV too high (18%). Some of the measured barriers count from H₂ dissolved in the oxide, which could move that first error by 0.1 eV (6%) either way. Those are all in Si, SiGe, SiC or SiO₂, and no other material's, passivant's or step's energy was checked."}, {"for": ["H"], "about": "Plane-wave PAW DFT, with waves that fade out about a cutoff of 510 eV and end at 561, the one k-point (¼, ¼, ¼) and 0.01 eV of Gaussian smearing. A learned potential proposed each route, and r²SCAN and HSE06 each relaxed its ends and its elastic band, unless a member's note says otherwise. The other hybrids are single points on HSE06's path, and the other functionals on r²SCAN's. Each member has its own lowest route, so the partner atoms can differ, as well as what the series changes. A route has a start and an end. Each is this route's own local minimum, with the reactants or the products side by side, and their lowest form can lie well under it. Against 10 measured activation energies of H₂'s reaction with dangling bonds and of the H's loss, with zero-point terms, HSE06 was 0.35 eV off on average (16% of their size). That missed our marks, but beat predicting no change between like cases. The others' mean misses were: HISS 0.36 eV (17%), r²SCAN 0.39 eV (18%). At the Si and Ge of a channel, its barriers counted from H₂ in the gas were on average 0.33 eV too low (21%), and its energies to free an H atom 0.48 eV too high (18%). Some of the measured barriers count from H₂ dissolved in the oxide, which could move that first error by 0.1 eV (6%) either way. Those are all in Si, SiGe, SiC or SiO₂, and no other material's, passivant's or step's energy was checked."}], "members": [{"member": "F", "note": "In HSE06 the molecule starts bonded to Hf266, 1.31 eV under the separated parts, so the barrier from the start includes freeing it from there.", "HSE06": 2.06, "HISS": 2.21, "r²SCAN": 2.09, "r²SCAN+rVV10": 2.09, "RPBE": 1.97}, {"member": "H", "note": "In HSE06 the molecule starts bonded to Hf266, 1.16 eV under the separated parts, so the barrier from the start includes freeing it from there. In HSE06 the path passes a well of at least 0.22 eV, so it is more than one step, and only one of its tops was climbed. In r²SCAN another route's end, with the products placed otherwise, lies 0.59 eV under this one's, so the barrier from there is that much higher.", "HSE06": 0.99, "HISS": 1.05, "r²SCAN": 0.98, "r²SCAN+rVV10": 1.0, "RPBE": 0.91}], "agreement": {"margin": 0.05, "all methods": {"on_each_member's_sign": {"agree": 2, "disagree": 0}, "on_each_pair's_order": {"agree": 1, "disagree": 0}}, "HISS against HSE06": {"on_each_member's_sign": {"agree": 2, "disagree": 0}, "on_each_pair's_order": {"agree": 1, "disagree": 0}, "mean_difference": 0.105, "mean_absolute_difference_as_percent_of_the_mean_size": 6.9, "mean_absolute_difference_in_changes_between_members_as_percent_of_their_mean_size": 8.4}, "r²SCAN against HSE06": {"on_each_member's_sign": {"agree": 2, "disagree": 0}, "on_each_pair's_order": {"agree": 1, "disagree": 0}, "mean_difference": 0.01, "mean_absolute_difference_as_percent_of_the_mean_size": 1.3, "mean_absolute_difference_in_changes_between_members_as_percent_of_their_mean_size": 3.7}, "r²SCAN+rVV10 against HSE06": {"on_each_member's_sign": {"agree": 2, "disagree": 0}, "on_each_pair's_order": {"agree": 1, "disagree": 0}, "mean_difference": 0.02, "mean_absolute_difference_as_percent_of_the_mean_size": 1.3, "mean_absolute_difference_in_changes_between_members_as_percent_of_their_mean_size": 1.9}, "RPBE against HSE06": {"on_each_member's_sign": {"agree": 2, "disagree": 0}, "on_each_pair's_order": {"agree": 1, "disagree": 0}, "mean_difference": -0.085, "mean_absolute_difference_as_percent_of_the_mean_size": 5.6, "mean_absolute_difference_in_changes_between_members_as_percent_of_their_mean_size": 0.9}}}, {"quantity": "the top's height over the separated reactants, with the site neutral, any molecule in the gas and any carrier at the band edge of Si₀.₇₅Ge₀.₂₅, in eV", "methods_and_checks": [{"for": ["F"], "about": "Plane-wave PAW DFT, with waves that fade out about a cutoff of 510 eV and end at 561, the one k-point (¼, ¼, ¼) and 0.01 eV of Gaussian smearing. A learned potential proposed each route, and r²SCAN and HSE06 each relaxed its ends and its elastic band, unless a member's note says otherwise. The other hybrids are single points on HSE06's path, and the other functionals on r²SCAN's. Each member has its own lowest route, so the partner atoms can differ, as well as what the series changes. A route has a start and an end. Each is this route's own local minimum, with the reactants or the products side by side, and their lowest form can lie well under it. A site alone was relaxed once from the clean stack's structure, with no search for lower forms. Against 10 measured activation energies of H₂'s reaction with dangling bonds and of the H's loss, with zero-point terms, HSE06 was 0.35 eV off on average (16% of their size). That missed our marks, but beat predicting no change between like cases. The others' mean misses were: HISS 0.36 eV (17%), r²SCAN 0.39 eV (18%). At the Si and Ge of a channel, its barriers counted from H₂ in the gas were on average 0.33 eV too low (21%), and its energies to free an H atom 0.48 eV too high (18%). Some of the measured barriers count from H₂ dissolved in the oxide, which could move that first error by 0.1 eV (6%) either way. Those are all in Si, SiGe, SiC or SiO₂, and no other material's, passivant's or step's energy was checked."}, {"for": ["H"], "about": "Plane-wave PAW DFT, with waves that fade out about a cutoff of 510 eV and end at 561, the one k-point (¼, ¼, ¼) and 0.01 eV of Gaussian smearing. A learned potential proposed each route, and r²SCAN and HSE06 each relaxed its ends and its elastic band, unless a member's note says otherwise. The other hybrids are single points on HSE06's path, and the other functionals on r²SCAN's. Each member has its own lowest route, so the partner atoms can differ, as well as what the series changes. A route has a start and an end. Each is this route's own local minimum, with the reactants or the products side by side, and their lowest form can lie well under it. Against 10 measured activation energies of H₂'s reaction with dangling bonds and of the H's loss, with zero-point terms, HSE06 was 0.35 eV off on average (16% of their size). That missed our marks, but beat predicting no change between like cases. The others' mean misses were: HISS 0.36 eV (17%), r²SCAN 0.39 eV (18%). At the Si and Ge of a channel, its barriers counted from H₂ in the gas were on average 0.33 eV too low (21%), and its energies to free an H atom 0.48 eV too high (18%). Some of the measured barriers count from H₂ dissolved in the oxide, which could move that first error by 0.1 eV (6%) either way. Those are all in Si, SiGe, SiC or SiO₂, and no other material's, passivant's or step's energy was checked."}], "members": [{"member": "F", "note": "In HSE06 the molecule starts bonded to Hf266, 1.31 eV under the separated parts, so the barrier from the start includes freeing it from there.", "HSE06": 1.18, "HISS": 1.18, "r²SCAN": 0.99, "r²SCAN+rVV10": 0.78, "RPBE": 1.63}, {"member": "H", "note": "In HSE06 the molecule starts bonded to Hf266, 1.16 eV under the separated parts, so the barrier from the start includes freeing it from there. In HSE06 the path passes a well of at least 0.22 eV, so it is more than one step, and only one of its tops was climbed. In r²SCAN another route's end, with the products placed otherwise, lies 0.59 eV under this one's, so the barrier from there is that much higher.", "HSE06": 1.27, "HISS": 1.33, "r²SCAN": 1.06, "r²SCAN+rVV10": 0.86, "RPBE": 1.61}], "agreement": {"margin": 0.05, "all methods": {"on_each_member's_sign": {"agree": 2, "disagree": 0}, "on_each_pair's_order": {"agree": 0, "disagree": 0, "too_close_to_tell": 1}}, "HISS against HSE06": {"on_each_member's_sign": {"agree": 2, "disagree": 0}, "on_each_pair's_order": {"agree": 1, "disagree": 0}, "mean_difference": 0.03, "mean_absolute_difference_as_percent_of_the_mean_size": 2.4, "mean_absolute_difference_in_changes_between_members_as_percent_of_their_mean_size": 66.7}, "r²SCAN against HSE06": {"on_each_member's_sign": {"agree": 2, "disagree": 0}, "on_each_pair's_order": {"agree": 1, "disagree": 0}, "mean_difference": -0.2, "mean_absolute_difference_as_percent_of_the_mean_size": 16.3, "mean_absolute_difference_in_changes_between_members_as_percent_of_their_mean_size": 22.2}, "r²SCAN+rVV10 against HSE06": {"on_each_member's_sign": {"agree": 2, "disagree": 0}, "on_each_pair's_order": {"agree": 1, "disagree": 0}, "mean_difference": -0.405, "mean_absolute_difference_as_percent_of_the_mean_size": 33.1, "mean_absolute_difference_in_changes_between_members_as_percent_of_their_mean_size": 11.1}, "RPBE against HSE06": {"on_each_member's_sign": {"agree": 2, "disagree": 0}, "on_each_pair's_order": {"agree": 0, "disagree": 0, "too_close_to_tell": 1}, "mean_difference": 0.395, "mean_absolute_difference_as_percent_of_the_mean_size": 32.2, "mean_absolute_difference_in_changes_between_members_as_percent_of_their_mean_size": 122.2}}}]}